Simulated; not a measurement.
{"formula": "Au6ZnSn2", "space_group": "Cmmm", "property": "relaxed structure and formation energy", "method": {"name": "r²SCAN", "program": "dft", "known_error": "On alloys and other crystals with few anions or none in our tests, it missed measured formation enthalpies by 0.05 eV per atom and volumes by 1.5% on average. Its competing phases and elements may have used any of our builds. Put on one zero, their energies agreed within 0.13 meV per atom in nine of ten, but about one magnetic run in fifty ended in another state."}, "notes": ["A learned potential took the relaxation's first steps, and DFT finished it. No distortion of lower symmetry was looked for, except any that an order of spins or orbitals brings, so the crystal may be unstable against one.", "The values with spin–orbit coupling rest on a further run, with no atom moved. All the others leave it out.", "The hull is built from a list of measured and predicted phases of these elements, in the same method. Most of those were relaxed by a learned potential and then loosely by DFT, which in a few left the potential's cell as it was.", "In our tests the cohesive energies of 22 transition metals missed by 0.4 eV per atom on average, and a compound carries its elements' errors in proportion.", "The states at the Fermi level are averaged over about 0.1 eV.", "A label such as Au1 counts that element's sites, in the structure's order.", "The formation energy is relative to fcc Au, hcp Zn and grey Sn.", "Our list of phases has no other structure of this formula, so none was compared.", "r²SCAN puts grey tin, the reference for Sn, about 0.1 eV per atom too far below white tin, the metal (against the real difference in Mehl et al., arXiv:2010.07168). So a metal's formation energy can be about 0.1 eV too high for each Sn atom, as our fit to measured intermetallics also finds, with a wide scatter. That changes its energy above the hull only where elemental Sn is a competing phase."], "structure": {"cell": {"a": 7.313, "b": 13.827, "c": 3.564}, "sites": [["Au", "4g", 0.2079, 0, 0], ["Au", "8q", 0.1953, 0.3463, 0.5], ["Zn", "2c", 0.5, 0, 0.5], ["Sn", "4i", 0, 0.1928, 0]], "relaxed_in": "r²SCAN", "before_relaxation": {"source": "a calculated one from the Alexandria database", "space_group": "Cmmm", "cell": {"a": 7.453, "b": 14.008, "c": 3.546}, "sites": [["Au", "4g", 0.2022, 0, 0], ["Au", "8q", 0.1935, 0.3459, 0.5], ["Zn", "2c", 0.5, 0, 0.5], ["Sn", "4i", 0, 0.192, 0]]}}, "values": {"formation_energy_eV_per_atom": -0.028, "energy_above_hull_meV_per_atom": 97, "cohesive_energy_eV_per_atom": 3.2, "band_gap_eV": 0.0, "states_at_fermi_level_per_eV_per_atom": 0.36, "unenhanced_sommerfeld_coefficient_mJ_per_K2_per_mol_of_atoms": 0.86, "density_g_per_cm3": 13.68, "volume_Å3_per_atom": 20.02, "magnetic_order": "none", "formation_energy_with_spin_orbit_eV_per_atom": -0.022, "band_gap_with_spin_orbit_eV": 0.0, "states_at_fermi_level_with_spin_orbit_per_eV_per_atom": 0.38, "dimensions_of_bonding": 3, "is_polar": false, "nearest_neighbours_Å": {"Au–Zn": 2.56, "Au–Sn": 2.9}, "neighbours": {"Au1": "2 Zn at 2.78 Å, 7 Au (4 at 2.86, 1 at 3.04 and 2 at 3.56 Å) and 2 Sn at 3.07 Å", "Au2": "1 Zn at 2.56 Å, 4 Au (1 at 2.78 and 3 at 2.86 Å) and 4 Sn (2 at 2.90 and 2 at 3.12 Å)", "Zn": "8 Au (4 at 2.56 and 4 at 2.78 Å)", "Sn": "10 Au (4 at 2.90, 2 at 3.07 and 4 at 3.12 Å) and 2 Sn at 3.56 Å"}, "shortest_distances_of_other_pairs_Å": {"Zn–Zn": 3.56}, "lowest_mixture_of_other_formulas": [{"formula": "AuSn", "space_group": "P6_3/mmc", "share_of_atoms": 0.444, "formation_energy_eV_per_atom": -0.13, "structure_is_from": "the Materials Project"}, {"formula": "Au3Zn", "space_group": "Cmce", "share_of_atoms": 0.444, "formation_energy_eV_per_atom": -0.149, "structure_is_from": "the Materials Project"}, {"formula": "Au", "share_of_atoms": 0.111}], "energy_above_that_mixture_meV_per_atom": 97}, "notes_on_the_results": {"notes": ["No lower state came from starting with parallel or opposed spins."]}, "run_times": {"relaxation_and_ground_state": ["The learned potential PET-MAD, first guess at the structure, which DFT may not use (9 atoms): 9 s on 4 vCPUs (Intel Xeon).", "r²SCAN single point, 8 runs (9 atoms): from 10 s (60 k-points, spin-polarised) to 29 s (192 k-points, spin-polarised, light settings) on 4 vCPUs (Intel Xeon), summing to 2.5 min.", "r²SCAN single point, 4 runs (18 atoms, 96 k-points, spin-polarised, light settings): 7 to 11 s each on 16 vCPUs (AMD EPYC), summing to 38 s.", "r²SCAN relaxation, 2 runs (9 atoms): 14 s (210 k-points, 7 steps) and 14 s (504 k-points, 6 steps) on 16 vCPUs (AMD EPYC).", "r²SCAN single point with band energies (9 atoms, 256 k-points, bands at 222 k-points): 24 s on 16 vCPUs (Intel Xeon).", "r²SCAN single point with density of states (9 atoms, 128 k-points, 1,024-point k-mesh for the density of states): 10 s on 16 vCPUs (AMD EPYC).", "r²SCAN+SOC single point with density of states (9 atoms, 128 k-points, 1,024-point k-mesh for the density of states): 26 s on 16 vCPUs (AMD EPYC).", "Together these used 44 vCPU-minutes."]}}